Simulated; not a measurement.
{"formula": "CaCu2O4", "space_group": "Pmna", "property": "spin–orbit splittings at the band edges", "method": {"name": "r²SCAN with spin–orbit coupling", "program": "dft", "known_error": "In our tests on 11 semiconductors with no atom heavier than tellurium, r²SCAN's split-off energies were typically 5% under the measured ones (in Carrier and Wei, arXiv:cond-mat/0403409), while its gaps are usually too narrow, and its spin splittings have had only one test against measurement (Sakano et al., arXiv:1205.3005)."}, "notes": ["The bands, and so the gap, were made self-consistent with spin–orbit coupling, with no atom moved.", "The crystal has an inversion, which with time reversal keeps every level twofold, so no band's spins are split.", "Coordinates of k are in the reciprocal axes of the conventional cell.", "The remaining notes are on the crystal's structure and ground state.", "In our tests on oxides and fluorides of Cu or Ag that is beyond divalent, the gap in r²SCAN was typically 45 to 65% narrower than HSE06's, which may itself be too wide."], "values": {"r²SCAN_gap_without_the_coupling_eV": 1.16, "r²SCAN_gap_with_the_coupling_eV": 1.15, "valence_top_at": "zone-boundary point k = (0.5, 0, 0.5)", "conduction_bottom_at": "near k = (0.4, 0, 0)", "valence_spin_splitting_meV": 0, "valence_spin_splitting_coefficient_α_eV_Å": 0, "conduction_spin_splitting_meV": 0, "conduction_spin_splitting_coefficient_α_eV_Å": 0}, "structure": {"cell": {"a": 5.255, "b": 3.939, "c": 8.232}, "sites": [["Ca", "2a", 0, 0, 0], ["Cu", "4h", 0, 0.3242, 0.3596], ["O", "4f", 0.2681, 0.5, 0], ["O", "4g", 0.25, 0.0998, 0.25]], "relaxed_in": "r²SCAN", "starting_structure": "a calculated one from the Alexandria database"}, "ground_state": {"method": "r²SCAN", "program": "dft", "energy_above_hull_meV_per_atom": 47, "magnetic_order": "none"}, "notes_on_the_results": {"notes": ["Without the coupling, neither edge is a threefold level that lies clear of the other bands, so no split-off energy is given.", "The remaining notes are on the crystal's structure and ground state.", "The crystal lies 47 meV per atom above another structure of this formula, one from the Materials Project in space group I4_1/a."]}, "run_times": {"this_property": ["r²SCAN+SOC single point with band energies (14 atoms, 48 k-points, with a search for the band edges over many further k-points): 12 s on 16 vCPUs (AMD EPYC)."]}}